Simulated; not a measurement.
{"fragment": "Al(C2H5)2Br", "formula": "AlC4H10Br", "face": "γ-TiAl(110)", "about": "Part of a network of reactions for the thermal atomic layer deposition of TiAl on itself. The slab was cut from the crystal at rev-vdW-DF2's lattice (a = 2.808, c = 4.064 Å), and is 8.4 Å thick, with its lowest 57% of atoms held and Al outermost. Its indices are those of the usual four-atom cell, whose a is √2 times that one. In rev-vdW-DF2 it had the lowest surface energy, by only 1 to 3%, of 8 endings of 5 low-index faces that aren't polar, each in its smallest cell, at chemical potentials midway between those of the film's equilibria with its two neighbouring solids. In rev-vdW-DF2's tests of this slab with Cl, CO and an adatom, a finer k-mesh than the energies' moved an energy of adsorption by up to 0.02 eV (1.3%), a wider cell (where the site was the same) by 0.02 eV (1.4%), and more held layers by 0.09 eV (6.0%), where the percentages are of those energies' mean size. The film is taken to be this form of the crystal, though it may grow in another, or be amorphous. The clean slab has no moment in rev-vdW-DF2, but r²SCAN+rVV10 has a magnetic state that is 5 meV an atom lower, which isn't used.", "method": "Plane-wave PAW DFT. rev-vdW-DF2 made the structures and vibrations, from starts that learned potentials proposed, and r²SCAN+rVV10, optB88-vdW and RPBE are single points on those structures. optB88-vdW is close kin to rev-vdW-DF2, so their agreement shows little, and RPBE has no dispersion, so it binds large fragments too weakly. A star marks what is adsorbed. Each fragment is alone in its cell on a clean face, where a film that grows is crowded and rough. Energies are electronic, with no zero-point energy unless they say so. The slab is Al48Ti36, with its lowest 48 atoms held, in a cell of 1.37 nm² by 27.5 Å, with a dipole correction. Its k-mesh is 2×2 shifted for structures and 3×3 for energies, which are extrapolated from a Gaussian smearing of 0.2 eV. Each energy had a search for lower electronic states. rev-vdW-DF2's also tested for a magnet, and the other methods have spin only where it found one. Free molecules and solids were relaxed in rev-vdW-DF2 too, in cells and meshes of their own, and each method has one cutoff for them and the slab. Atoms count as bonded within 1.22 times the sum of their covalent radii plus 0.1 Å, and hollows of different stacking aren't told apart. Wavenumbers are with the slab held still, so by the reduced mass the stretch of a bond to one of its atoms is too low, by up to about half where that atom is much the lighter.", "search": "The learned potential PET-MAD relaxed 112 starts, which were made by docking it at random sites. It then tried 96 changes to the lowest. Another learned potential relaxed 144 more starts. DFT relaxed 5 of the proposed structures.", "known_errors": ["Against 9 binding energies of H, O and small molecules on Ru, Rh and Ir, derived from measurements, the mean absolute error was 0.33 eV (29% of the mean size) in rev-vdW-DF2, 0.49 (43%) in r²SCAN+rVV10, 0.33 (29%) in optB88-vdW and 0.29 (25%) in RPBE. In rev-vdW-DF2, all of them were too strong. RPBE's error is mostly that of NH₃ and two alkanes, which it binds too weakly or not at all. In rev-vdW-DF2, 7 differences between them of over 0.2 eV (0.61 on average) were 25% off, and 100% had the right sign. So rev-vdW-DF2 missed our pass mark (0.2 eV and 25%, with differences under 50% off and 85% right in sign). Trends between faces are barely tested. No measured case had a halogen, a precursor or a large ligand, or was on Mo or a compound.", "In all 26 whole reactions that were checked against tabulated enthalpies (of metal halides, carbonyls and RuO₄), all four methods put the way from the gaseous precursor to the film too far uphill, by a mean 1.6 to 1.9 eV a molecule (47% to 57% of the mean size). Their spread doesn't show this error, and how it's shared among the steps is unknown.", "A random 75 early fragments were searched again, about three times as hard and from another seed. In rev-vdW-DF2 that found a state over 0.1 eV lower (3% of a mean formation energy) in 6 of them, by at most 0.8 eV. The larger ones among them had had about 50 to 65 starts on PET-MAD, where later ones have 112."], "first_starts_that_became_something_else_on_PET-MAD": {"Al(C2H5)2* + Br*": 2}, "adsorption_energy_eV": {"reaction": "Al(C2H5)2Br(g) → Al(C2H5)2Br*", "rev-vdW-DF2": -1.52, "r²SCAN+rVV10": -1.69, "optB88-vdW": -1.52, "RPBE": -0.46, "range": "1.23 eV, 95% of their mean size (0.17 eV without RPBE)", "signs": "agree"}, "formation_energy_eV": {"reaction": "Al(solid) + HBr(g) + 4 CH4(g) → Al(C2H5)2Br* + 3.5 H2(g)", "rev-vdW-DF2": 0.21, "r²SCAN+rVV10": 0.31, "optB88-vdW": -0.02, "RPBE": 1.67, "range": "1.69 eV, 306% of their mean size (0.33 eV without RPBE)", "signs": "too near zero to tell"}, "desorption": {"about": "Whole, by detailed balance with an ideal gas, assuming that every collision sticks with no barrier, on 15 sites a nm². It may react sooner. The adsorbate's atoms vibrate harmonically on a rigid slab, with imaginary modes and those under 50 cm⁻¹ raised to that, which understates the entropy of what is loosely bound.", "°C": [200, 300, 400], "rev-vdW-DF2_zero_point_change_on_adsorbing_eV": -0.0, "free_energy_of_adsorption_at_10_Pa_eV": {"rev-vdW-DF2": [-0.12, 0.17, 0.45], "r²SCAN+rVV10": [-0.28, 0.0, 0.29], "optB88-vdW": [-0.11, 0.17, 0.45]}, "log10_rate_constant_per_s": {"rev-vdW-DF2": [2.5, 5.2, 7.1], "r²SCAN+rVV10": [0.8, 3.8, 5.9], "optB88-vdW": [2.6, 5.3, 7.1], "range": [1.8, 1.5, 1.2]}, "unbound_at_this_structure_or_too_weakly_bound_for_a_rate_in": ["RPBE"]}, "in_rev-vdW-DF2": {"bonded": "Al to 4 Al and 1 Ti; Br to 1 Al; C to 1 Al", "bonds_to_the_slab_Å": {"Al1–Al(s)": [2.66, 2.93, 2.94, 3.12], "Al1–Ti(s)": [2.77], "Br2–Al(s)": [2.53], "C10–Al(s)": [2.13]}, "own_bonds_Å": {"Al1–Br2": 2.62, "Al1–C3": 2.0, "C3–C6": 1.53, "Al1–C10": 2.4, "C10–C13": 1.53}, "bader_charge_e": -1.1, "bader_charges_e": {"Al1": 1.24, "Br2": -0.82, "C3": -0.63, "C6": 0.03, "C10": -0.79, "C13": 0.03}, "work_function_eV": {"clean": 4.29, "with_it": 4.38}, "d_band_centre_of_the_bonded_atoms_when_clean_eV": 1.13, "largest_move_of_a_slab_atom_Å": 0.28, "wavenumbers_cm-1": "34 51 67 81 93 107 114 129 143 154 179 199 208 225 257 321 381 511 547 573 868 891 933 935 975 993 1162 1163 1191 1204 1358 1359 1371 1383 1431 1438 1447 1453 2869 2873 2903 2905 2917 2933 2977 2980 2983 3000", "poses_and_their_eV_above_it_on_the_structures_mesh": [["Al to 4 Al and 1 Ti; Br to 1 Al; C to 1 Al", 0.0], ["Al to 3 Al and 1 Ti; Br to 1 Al; C to 1 Al", 0.06]], "structure_Å": "Al1 0.00 0.00 1.53; Br2 -1.89 -1.42 2.65; C3 0.06 1.43 2.93; H4 0.93 2.09 2.70; H5 -0.82 2.06 2.70; C6 0.06 1.05 4.41; H7 0.95 0.46 4.69; H8 0.05 1.94 5.06; H9 -0.83 0.45 4.67; C10 1.83 -1.29 2.39; H11 0.95 -1.24 3.07; H12 2.05 -2.38 2.43; C13 2.99 -0.49 3.01; H14 3.14 -0.74 4.07; H15 3.93 -0.70 2.48; H16 2.82 0.59 2.94; Ti(s) -0.15 0.13 -1.23; Al(s) 1.96 -1.28 0.27; Al(s) -2.24 -1.27 0.15; Al(s) 1.93 1.56 -0.05; Al(s) -2.22 1.55 -0.03"}, "doubts": ["Some of these results are doubtful; see the notes after them."], "notes_on_the_results": {"doubts": ["In DFT 3 of its 5 starts didn't stay whole, and the lowest of those became Al(C2H5)Br* + C2H5*, so this minimum may be a high and short-lived one, whose energy is no guide to how strongly the face binds it."]}, "run_times": ["a search for a fragment's poses with the learned potential PET-MAD (100 atoms): 892 s on 16 vCPUs (AMD EPYC).", "relaxations with a learned potential, and not DFT (100 atoms): 40 s on one shared H100.", "rev-vdW-DF2 relaxation of a slab, 6 runs (84 to 100 atoms): 24 to 417 s each on 16 vCPUs (AMD EPYC, Intel Xeon).", "rev-vdW-DF2 single point on a slab, with a search for lower electronic states, 4 runs (84 to 100 atoms): 22 to 983 s each on 16 vCPUs (AMD EPYC, Intel Xeon).", "r²SCAN+rVV10 single point on a slab, with a search for lower electronic states, 2 runs (84 to 100 atoms): 122 to 266 s each on 16 vCPUs (AMD EPYC, Intel Xeon).", "optB88-vdW single point on a slab, with a search for lower electronic states, 2 runs (84 to 100 atoms): 37 to 143 s each on 16 vCPUs (AMD EPYC, Intel Xeon).", "RPBE single point on a slab, with a search for lower electronic states, 2 runs (84 to 100 atoms): 27 to 40 s each on 16 vCPUs (AMD EPYC).", "rev-vdW-DF2 force constants of an adsorbate by finite differences in the DFT code, 3 runs (100 atoms): 498 to 1,894 s each on 16 vCPUs (AMD EPYC, Intel Xeon)."]}